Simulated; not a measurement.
{"formula": "Zn3V2O8", "space_group": "Cmce", "property": "lattice thermal conductivity", "of": {"temperature_K": 300}, "method": {"name": "the phonons' Boltzmann equation with three-phonon, four-phonon and isotope scattering, and wave-like tunnelling between branches, on forces from r²SCAN", "program": "The DFT code, phono3py 4.13 and FourPhonon 1.3, with our own scripts for the force constants", "known_error": "In our test of r²SCAN near 300 K on 44 crystals that are bonded in three dimensions, it lay typically 13% above single crystals' measured values and 50% above polycrystals', and one in ten was off by a factor of 2."}, "notes": ["The crystal is taken as perfectly ordered, and any mixing of its elements on one kind of site, as in a solid solution, would usually lower the conductivity, and greatly if their masses differ widely.", "The conductivity is a mean over directions, for the perfect lattice as it is at 0 K, whether or not that survives to this temperature.", "The force constants were fitted to the forces in 54 randomly displaced supercells, with Born charges found by perturbation theory with r²SCAN.", "The strongest bonds set the cubic forces' share, which says little of a loosely held atom.", "The carriers' medians are weighted by the heat that each mode carries, and that of the free path needn't be the product of the other two. These medians follow whichever modes still carry the heat, so more scattering can raise them.", "Branches are counted from the lowest at each wavevector.", "The phonons' mesh has 210 wavevectors, and a listed mode's share of the heat is that of all its equivalent wavevectors together. The modes nearest Γ also stand for the longer waves that the mesh misses, so their shares, and those of the lowest frequencies, depend on the mesh.", "Tunnelling between branches is in the conductivity, and is left out of the shares of the heat and of the medians. Tunnelling isn't calculated again for any figure in grains, with one isotope or without four-phonon scattering.", "The grains' walls are taken to scatter every phonon.", "Wavevectors q are in the reciprocal axes of the conventional cell.", "The remaining notes are on the crystal's structure and ground state.", "In our tests on thirteen oxides of pentavalent V, the gap in r²SCAN was from 13% narrower than the measured one to 30% wider, and more often wider."], "structure": {"cell": {"a": 6.052, "b": 11.54, "c": 8.243}, "sites": [["Zn", "4a", 0, 0, 0], ["Zn", "8e", 0.25, 0.1361, 0.25], ["V", "8f", 0, 0.1223, 0.6202], ["O", "8f", 0, 0.0006, 0.7547], ["O", "8f", 0, 0.2501, 0.2277], ["O", "16g", 0.2284, 0.1183, 0.5011]], "relaxed_in": "r²SCAN", "starting_structure": "a calculated one from the Materials Project"}, "values": {"conductivity_W_per_m_K": 3.3, "conductivity_by_axis_W_per_m_K": {"a": 3.1, "b": 3.0, "c": 3.8}, "isotopically_pure_conductivity_W_per_m_K": 3.3, "conductivity_in_100_nm_grains_W_per_m_K": 2.4, "lattice_thermal_diffusivity_mm2_per_s": 1.2, "isochoric_heat_capacity_MJ_per_m3_K": 2.83, "heat_carriers": {"median_free_path_nm": 31, "median_speed_km_per_s": 3.2, "median_lifetime_ps": 7.4, "percent_of_heat_capacity_that_carries_half_the_heat": 0.35}, "frequency_below_which_heat_is_carried_cm-1": {"50%": 57, "90%": 176}, "percent_of_heat_by_frequency_cm-1": {"0 to 50": 40, "50 to 100": 40, "100 to 150": 8, "150 to 200": 4, "200 to 250": 2, "250 to 300": 1, "300 to 350": 1, "over 350": 5}, "percent_of_heat_by_branch": {"1": 23, "2": 35, "3": 20, "4": 3, "5": 1, "6": 1, "7 to 78": 18}, "modes_that_carry_the_most_heat": [{"branch": 1, "at": "q = (0, 0, 1/5)", "equivalent_wavevectors": 2, "frequency_cm-1": 28, "speed_km_per_s": 3.4, "lifetime_ps": 86, "percent_of_heat": 8.4}, {"branch": 2, "at": "q = (0, 1/3, 0)", "equivalent_wavevectors": 2, "frequency_cm-1": 33, "speed_km_per_s": 3.3, "lifetime_ps": 69, "percent_of_heat": 8.1}, {"branch": 3, "at": "q = (0, 0, 1/5)", "equivalent_wavevectors": 2, "frequency_cm-1": 51, "speed_km_per_s": 6.1, "lifetime_ps": 14, "percent_of_heat": 4.5}, {"branch": 2, "at": "q = (1/7, 1/3, 0)", "equivalent_wavevectors": 4, "frequency_cm-1": 44, "speed_km_per_s": 3.2, "lifetime_ps": 23, "percent_of_heat": 4.0}, {"branch": 3, "at": "q = (1/7, 0, 1/5)", "equivalent_wavevectors": 4, "frequency_cm-1": 73, "speed_km_per_s": 6.0, "lifetime_ps": 7.4, "percent_of_heat": 3.9}, {"branch": 2, "at": "q = (1/7, 0, 0)", "equivalent_wavevectors": 2, "frequency_cm-1": 29, "speed_km_per_s": 3.7, "lifetime_ps": 32, "percent_of_heat": 3.5}, {"branch": 2, "at": "q = (0, 0, 1/5)", "equivalent_wavevectors": 2, "frequency_cm-1": 29, "speed_km_per_s": 3.5, "lifetime_ps": 32, "percent_of_heat": 3.5}, {"branch": 2, "at": "q = (1/7, 1/3, 1/5)", "equivalent_wavevectors": 8, "frequency_cm-1": 52, "speed_km_per_s": 3.2, "lifetime_ps": 11, "percent_of_heat": 3.3}], "heat_capacity_weighted_anharmonic_linewidth_percent_of_frequency": 3.9, "cubic_forces_at_classical_thermal_displacements_percent_of_harmonic": 15, "four_phonon_percent_of_heat_carrying_phonons_scattering": 9, "tunnelling_percent_of_conductivity": 17}, "ground_state": {"method": "r²SCAN", "program": "dft", "energy_above_hull_meV_per_atom": 0, "magnetic_order": "none"}, "notes_on_the_results": {"notes": ["The conductivity would be 8% higher without four-phonon scattering, and unchanged in the relaxation-time approximation.", "Our own correction for the longest sound waves, which phono3py's mesh samples poorly, gives 18% of the conductivity.", "A separate calculation of its harmonic spectrum, by frozen waves, found no imaginary mode at its own wavevectors."]}, "run_times": {"this_property": ["Drawing of randomly displaced supercells: 2 s on 4 vCPUs (AMD EPYC).", "r²SCAN single point, 58 runs: from 8 s (78 atoms, 4 k-points) to 35 s (130 atoms, 2×2×2 k-mesh) on 16 vCPUs (AMD EPYC), summing to 16 min.", "r²SCAN DFPT permittivity and Born charges with their ground state (26 atoms, 45 k-points, 45-point k-mesh for the density and further k-points of its own for the field's response): 76 s on 4 vCPUs (Intel Xeon Platinum 8259CL).", "phono3py and FourPhonon, phonon Boltzmann transport with three-phonon scattering and randomly sampled four-phonon processes, after a fit of force constants to given forces (26 atoms, 210 three-phonon q-points): 5.7 min on 16 vCPUs (AMD EPYC).", "Together these used 6.0 vCPU-hours."]}}